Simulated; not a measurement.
{"formula": "In4Sn", "space_group": "C2/m", "property": "plasma frequency and Fermi velocity", "method": {"name": "r²SCAN", "program": "The DFT code and BoltzTraP2 26.3.1", "known_error": "In our tests on 28 metals, its plasma frequencies missed the measured ones by 13% in the median and were mostly too high, most of all in the magnets Fe and FeSn, at 1.7 and 2.6 times the measured."}, "notes": ["BoltzTraP2 interpolated the bands from 3420 irreducible k-points. The sums over the Fermi surface are at 300 K, without spin–orbit coupling. The plasma frequency is Drude's, unscreened. All electrons are taken to have one mean free path λ, which isn't calculated. Correlations that make electrons heavier are left out.", "The remaining notes are on the crystal's structure and ground state.", "r²SCAN puts grey tin, the reference for Sn, about 0.1 eV per atom too far below white tin, the metal (against the real difference in Mehl et al., arXiv:2010.07168). So a metal's formation energy can be about 0.1 eV too high for each Sn atom, as our fit to measured intermetallics also finds, with a wide scatter. That changes its energy above the hull only where elemental Sn is a competing phase."], "caution": "The crystal's structure or ground state is in some doubt; see the notes after the results.", "structure": {"cell": {"a": 10.136, "b": 4.49, "c": 7.337, "beta": 126.99}, "sites": [["In", "4i", 0.1971, 0, 0.5948], ["In", "4i", 0.3994, 0, 0.1989], ["Sn", "2a", 0, 0, 0]], "relaxed_in": "r²SCAN", "starting_structure": "a calculated one from the Alexandria database"}, "values": {"plasma_frequency_eV": 8.92, "rms_fermi_velocity_1e5_m_per_s": 13.9, "resistivity_times_mean_free_path_1e-16_ohm_m2": 8.95, "lowest_plasma_frequency_eV": 8.75, "highest_plasma_frequency_eV": 9.11, "resistivity_times_mean_free_path_along_best_axis_1e-16_ohm_m2": 8.62, "resistivity_times_mean_free_path_along_worst_axis_1e-16_ohm_m2": 9.26}, "ground_state": {"method": "r²SCAN", "program": "dft", "energy_above_hull_meV_per_atom": 60, "magnetic_order": "none"}, "notes_on_the_results": {"notes": ["The plasma frequency is 9.11 eV at 3° from the normal to the bc plane, 8.90 along b and 8.75 at 3° from c, with a root mean square of 8.92. On their own k-mesh, these sums have 0.42 states per eV and atom at the Fermi level.", "The resistivity times λ is 8.62 × 10⁻¹⁶ Ω m² at 3° from the normal to the bc plane, 8.99 along b and 9.26 at 3° from c, with a harmonic mean of 8.95.", "The remaining notes are on the crystal's structure and ground state.", "The crystal's relaxation moved far from the starting structure.", "Started from a learned potential's guess instead, DFT relaxes the crystal into another form, with space group I4/m and 26.55 Å³ per atom, which is 5 meV per atom lower."]}, "run_times": {"this_property": ["r²SCAN single point with band energies (5 atoms, 384 k-points, bands at 176 k-points): 21 s on 4 vCPUs (AMD EPYC).", "r²SCAN single point with band energies, 7 runs (5 atoms, 384 k-points): from 7 s (bands at 1,224 k-points) to 22 s (bands at 1,710 k-points) on 16 vCPUs (AMD EPYC), summing to 83 s.", "BoltzTraP2, band interpolation and Boltzmann transport, 3 runs (5 atoms, 6 bands): from 10 s (176 irreducible k-points) to 12 s (1,224 irreducible k-points) on 4 vCPUs (AMD EPYC), summing to 32 s.", "BoltzTraP2, band interpolation and Boltzmann transport (5 atoms, 6 bands, 3,420 irreducible k-points): 36 s on 32 vCPUs (Intel Xeon).", "Together these used 45 vCPU-minutes."]}}